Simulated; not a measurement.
{"formula": "BaZnOTe", "space_group": "P6_3mc", "property": "Raman spectrum", "method": {"name": "harmonic modes at Γ, from force constants by displacements in r²SCAN+rVV10, and Born charges and Raman tensors by perturbation theory in r²SCAN, with Placzek's formula for a powder's areas at 532 nm and 300 K, off resonance", "program": "The DFT code, with our own scripts for the modes, their symmetries and their areas", "known_error": "In our tests on 40 insulators, half of 110 measured Raman lines were met within 1.4%, and nine in ten within 7%; the line of largest area was the one that is measured strongest in 8 of 10 crystals (whose spectra we took from memory), and no efficiency was set against a measured one."}, "notes": ["Strongest means of largest area. Widths aren't calculated, and a narrow line may stand taller.", "Only a few kinds of bond are examined in naming a mode's motion, so it may also stretch others.", "Polar modes are given at their transverse frequencies, with only the Raman area that is scattered within about 15 cm⁻¹ of those. Their longitudinal and oblique waves scatter at other frequencies, and are left out of the lines, the total and the shares.", "Stability away from Γ wasn't calculated.", "The values leave out spin–orbit coupling.", "The remaining notes are on the crystal's structure and ground state.", "The gap in r²SCAN+rVV10 is typically 20 to 30% too narrow, by our tests.", "With spin–orbit coupling a gap in r²SCAN+rVV10 is usually too narrow, so it needn't be nearer the real one than the gap without."], "caution": "Some of these results are doubtful; see the notes after them.", "values": {"lines_allowed_by_symmetry": 10, "strongest_line_cm-1": 145, "strongest_line_percent_of_area": 33, "strongest_line_efficiency_1e-9_per_cm_per_sr": 220, "total_efficiency_1e-9_per_cm_per_sr": 680, "lines": [{"frequency_cm-1": 42, "symmetry": "E2", "area_percent_of_strongest": null, "kinetic_energy_and_motion": "Te 38%, Ba 35%, Zn 24%"}, {"frequency_cm-1": 61, "symmetry": "E2", "area_percent_of_strongest": 55, "kinetic_energy_and_motion": "Ba 58%, Te 30%"}, {"frequency_cm-1": 74, "symmetry": "E1", "area_percent_of_strongest": 47, "kinetic_energy_and_motion": "Ba 54%, Te 31%"}, {"frequency_cm-1": 115, "symmetry": "A1", "area_percent_of_strongest": 33, "kinetic_energy_and_motion": "Ba 54%, Te 45%"}, {"frequency_cm-1": 145, "symmetry": "E1", "area_percent_of_strongest": 13, "kinetic_energy_and_motion": "Zn 68%, Te 32%; stretches Zn–Te"}, {"frequency_cm-1": 145, "symmetry": "E2", "area_percent_of_strongest": 100, "kinetic_energy_and_motion": "Zn 67%, Te 32%; stretches Zn–Te"}, {"frequency_cm-1": 171, "symmetry": "A1", "area_percent_of_strongest": 17, "kinetic_energy_and_motion": "Zn 66%, Te 18%; shifts ZnO groups"}, {"frequency_cm-1": 273, "symmetry": "E1", "area_percent_of_strongest": 19, "kinetic_energy_and_motion": "O 93%; turns ZnO groups"}, {"frequency_cm-1": 276, "symmetry": "E2", "area_percent_of_strongest": 18, "kinetic_energy_and_motion": "O 93%; turns ZnO groups"}, {"frequency_cm-1": 525, "symmetry": "A1", "area_percent_of_strongest": 3, "kinetic_energy_and_motion": "O 86%; stretches Zn–O"}], "optical_modes_by_where_symmetry_allows_them": {"Raman": "4E2", "Raman and infrared": "3A1 + 3E1", "neither Raman nor infrared": "4B1"}, "mean_electronic_permittivity": 5.53}, "structure": {"cell": {"a": 4.302, "c": 12.691}, "sites": [["Ba", "2b", "1/3", "2/3", 0], ["Zn", "2a", 0, 0, 0.2037], ["O", "2a", 0, 0, 0.0549], ["Te", "2b", "1/3", "2/3", 0.285]], "relaxed_in": "r²SCAN+rVV10", "starting_structure": "a calculated one, made by putting other elements into a structure from the Materials Project or the Crystallography Open Database and relaxing it with the learned potential PET-OMat"}, "ground_state": {"method": "r²SCAN+rVV10", "program": "dft", "energy_above_hull_meV_per_atom": 34, "magnetic_order": "none"}, "notes_on_the_results": {"notes": ["Its lines under 50 cm⁻¹ aren't counted among the strongest, in the shares or in the efficiencies. They lie close to the laser's own line, and their areas go nearly as the inverse square of an unsure frequency. As calculated, and in percent of the strongest line above 50 cm⁻¹, the area is 11 at 42 cm⁻¹.", "With a least direct gap of only 2.54 eV in r²SCAN+rVV10, the Raman strengths are rough, and in our test a gap of 1.2 eV gave ZnO the wrong strongest line. They grow fast as a gap narrows, so any error in the gap shows in them, and a laser of 2.33 eV that is near the real gap, or above it, gives other strengths, by resonance."]}, "run_times": {"this_property": ["r²SCAN+rVV10 finite-difference Γ-point phonons with their ground state (8 atoms, 147 k-points): 30 s on 16 vCPUs (AMD EPYC).", "r²SCAN DFPT permittivity and Born charges with their ground state (8 atoms, 147 k-points, 243-point k-mesh for the density and further k-points of its own for the field's response): 35 s on 16 vCPUs (AMD EPYC).", "r²SCAN DFPT Raman tensors and χ⁽²⁾ with their ground state (8 atoms, 72 k-points, 484-point k-mesh for the density and further k-points of its own for the field's response): 2.4 min on 16 vCPUs (AMD EPYC).", "Together these used 56 vCPU-minutes."]}}